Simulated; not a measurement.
{"formula": "Na5Li3Br8", "space_group": "R-3m", "property": "electric field gradients and quadrupole couplings", "method": {"name": "r²SCAN", "program": "dft", "known_error": "In our tests on 74 crystals, 83 quadrupole couplings of various elements lay typically 10% from the measured ones, and within 25% four times in five, though small ones can be far off."}, "notes": ["The gradients are for atoms at rest. Vzz is the tensor's principal value of largest size. A coupling is the size of eQVzz/h, for the isotope's tabulated quadrupole moment Q (Stone, IAEA, INDC(NDS)-0833, 2021). A site's number counts its element's sites in the structure's order.", "The remaining notes are on the crystal's structure and ground state.", "The gap of a halide in r²SCAN is typically 25 to 35% too narrow, by our tests."], "caution": "Some of these results are doubtful; see the notes after them.", "structure": {"cell": {"a": 8.166, "c": 20.096}, "sites": [["Na", "3a", 0, 0, 0], ["Na", "3b", 0, 0, 0.5], ["Na", "9d", 0.5, 0, 0.5], ["Li", "9e", 0.5, 0, 0], ["Br", "6c", 0, 0, 0.2559], ["Br", "18h", 0.1624, 0.8376, 0.5876]], "relaxed_in": "r²SCAN", "starting_structure": "a calculated one from the Alexandria database"}, "values": {"sites": {"Na1": {"Vzz_1e21_V_per_m2": 0.142, "asymmetry": 0.0, "isotope": "23Na", "quadrupole_coupling_size_MHz": 0.356, "highest_NQR_line_MHz": 0.178}, "Na2": {"Vzz_1e21_V_per_m2": -0.162, "asymmetry": 0.0, "isotope": "23Na", "quadrupole_coupling_size_MHz": 0.409, "highest_NQR_line_MHz": 0.204}, "Na3": {"Vzz_1e21_V_per_m2": -0.108, "asymmetry": 0.77, "isotope": "23Na", "quadrupole_coupling_size_MHz": 0.27, "highest_NQR_line_MHz": 0.148}, "Li": {"Vzz_1e21_V_per_m2": 0.011, "asymmetry": 0.82, "isotope": "7Li", "quadrupole_coupling_size_MHz": 0.011, "highest_NQR_line_MHz": 0.006}, "Br1": {"Vzz_1e21_V_per_m2": -0.18, "asymmetry": 0.0, "Vzz_axis": "along c", "isotope": "79Br", "quadrupole_coupling_size_MHz": 1.34, "highest_NQR_line_MHz": 0.672}, "Br2": {"Vzz_1e21_V_per_m2": -2.53, "asymmetry": 0.07, "Vzz_axis": "towards a neighbouring Na", "isotope": "79Br", "quadrupole_coupling_size_MHz": 18.9, "highest_NQR_line_MHz": 9.47}}}, "ground_state": {"method": "r²SCAN", "program": "dft", "energy_above_hull_meV_per_atom": 15, "magnetic_order": "none"}, "notes_on_the_results": {"notes": ["By Löwdin's projections, Br1's p orbital along the axis of Vzz holds 1.91 electrons, and the two across it 1.91 each on average; Br2's p orbital along the axis of Vzz holds 1.92 electrons, and the two across it 1.91 each on average. These counts move charge from anions to cations, so they compare only between sites with like neighbours, and to about 0.03 electron. In our tests an imbalance of under 0.2 electron followed the gradient poorly.", "Where the asymmetry is near 1, Vzz's sign and axis say little."]}, "run_times": {"this_property": ["r²SCAN single point with electric field gradients (16 atoms, 5×5×5 k-mesh): 16 s on 4 vCPUs (Intel Xeon).", "r²SCAN single point (16 atoms, 5×5×5 k-mesh): 20 s on 4 vCPUs (Intel Xeon).", "Together these used 2.4 vCPU-minutes."]}}